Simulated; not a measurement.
{"formula": "RbCeSn2Br8", "space_group": "P-1", "property": "band gap", "method": {"name": "HSE06, without phonons or spin–orbit coupling", "program": "dft", "known_error": "We have no test on such magnets, and in our tests on 44 magnetic insulators of 3d metals HSE06 missed the measured gap by 0.7 eV on average."}, "notes": ["The least direct gap is taken within one spin.", "Spin–orbit coupling, which is left out, splits a partly filled f shell, and may change this gap markedly.", "Coordinates of k are in the reciprocal axes of the conventional cell.", "The remaining notes are on the crystal's structure and ground state.", "r²SCAN+U can choose the wrong magnetic order, or give one to a crystal that really has none."], "caution": "The crystal's structure or ground state is in some doubt; see the notes after the results.", "values": {"band_gap_eV": 3.68, "gap_type": "between opposite spins", "valence_top_at": "zone-boundary point k = (0.5, 0, 0.5)", "conduction_bottom_at": "zone-boundary point k = (0, 0.5, 0)", "least_direct_gap_eV": 3.83, "least_direct_gap_at": "zone-boundary point k = (0.5, 0, 0.5)", "band_gap_with_spin_orbit_eV": null, "sizes_of_the_largest_moments_within_atomic_spheres_μB": {"Ce": 0.99}}, "structure": {"cell": {"a": 6.696, "b": 7.282, "c": 9.646, "alpha": 85.1, "beta": 87.58, "gamma": 88.65}, "sites": [["Rb", "1a", 0, 0, 0], ["Ce", "1b", 0, 0, 0.5], ["Sn", "2i", 0.4995, 0.4883, 0.2479], ["Br", "2i", 0.2381, 0.8319, 0.2854], ["Br", "2i", 0.2471, 0.3359, 0.4672], ["Br", "2i", 0.2685, 0.8616, 0.7199], ["Br", "2i", 0.2588, 0.3836, 0.0566]], "relaxed_in": "r²SCAN+U (U = 1 eV on Ce)", "starting_structure": "a calculated one from the Alexandria database"}, "ground_state": {"method": "r²SCAN+U", "program": "dft", "energy_above_hull_meV_per_atom": 54, "band_gap_eV": 2.08, "band_gap_with_spin_orbit_eV": 2.01, "magnetic_order": "ferromagnetic", "kind_of_order_is_decided_in_this_method": false}, "notes_on_the_results": {"notes": ["The valence top is in the minority spin, and the conduction bottom in the other.", "HSE06 with spin–orbit coupling isn't set up here for magnets. The change that the coupling makes in r²SCAN+U would leave a gap of 3.61 eV, but what it does to this partly filled shell there needn't hold in HSE06.", "The remaining notes are on the crystal's structure and ground state.", "The magnetic order is undecided, since the lowest states are too close to rank with confidence."]}, "run_times": {"this_property": ["HSE06 single point with band energies (12 atoms, 18 k-points, bands at 6 k-points, spin-polarised): 5.0 min on 16 vCPUs (AMD EPYC)."]}}